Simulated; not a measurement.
{"formula": "ScMgHf2", "space_group": "P4mm", "property": "plasma frequency and Fermi velocity", "method": {"name": "r²SCAN", "program": "The DFT code and BoltzTraP2 26.3.1", "known_error": "In our tests on 28 metals, its plasma frequencies missed the measured ones by 13% in the median and were mostly too high, most of all in the magnets Fe and FeSn, at 1.7 and 2.6 times the measured."}, "notes": ["BoltzTraP2 interpolated the bands from 720 irreducible k-points. The sums over the Fermi surface are at 300 K, without spin–orbit coupling. The plasma frequency is Drude's, unscreened. All electrons are taken to have one mean free path λ, which isn't calculated. Correlations that make electrons heavier are left out.", "These are the figures of the magnetic order that is given, and can change much with that order.", "The remaining notes are on the crystal's structure and ground state.", "r²SCAN can give a metal moments that are too large, or that the real one lacks, and can choose the wrong order."], "values": {"plasma_frequency_eV": 2.63, "rms_fermi_velocity_1e5_m_per_s": 3.02, "resistivity_times_mean_free_path_1e-16_ohm_m2": 22.6, "lowest_plasma_frequency_eV": 1.76, "highest_plasma_frequency_eV": 2.98, "resistivity_times_mean_free_path_along_best_axis_1e-16_ohm_m2": 17.5, "resistivity_times_mean_free_path_along_worst_axis_1e-16_ohm_m2": 55.3}, "structure": {"cell": {"a": 3.172, "c": 9.103}, "sites": [["Sc", "1a", 0, 0, 0], ["Mg", "1b", 0.5, 0.5, 0.2581], ["Hf", "1a", 0, 0, 0.5121], ["Hf", "1b", 0.5, 0.5, 0.7452]], "relaxed_in": "r²SCAN", "starting_structure": "a calculated one from the Alexandria database"}, "ground_state": {"method": "r²SCAN", "program": "dft", "energy_above_hull_meV_per_atom": 44, "magnetic_order": "antiferromagnetic"}, "notes_on_the_results": {"notes": ["The plasma frequency is 2.98 eV in the ab plane and 1.76 along c, with a root mean square of 2.63. On their own k-mesh, these sums have 0.67 states per eV and atom at the Fermi level.", "The resistivity times λ is 17.5 × 10⁻¹⁶ Ω m² in the ab plane and 55.3 along c, with a harmonic mean of 22.6."]}, "run_times": {"this_property": ["r²SCAN single point with band energies, 7 runs (8 atoms, 1,156 k-points, spin-polarised): from 31 s (bands at 63 k-points) to 75 s (bands at 135 k-points) on 16 vCPUs, summing to 7.1 min.", "BoltzTraP2, band interpolation and Boltzmann transport, 4 runs (8 atoms, 12 bands): from 4 s (306 irreducible k-points) to 9 s (720 irreducible k-points) on 4 vCPUs (AMD EPYC), summing to 24 s.", "Together these used 1.9 vCPU-hours."]}}